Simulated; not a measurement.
{"formula": "Sc2Au3In5", "space_group": "Cmc2_1", "property": "electric field gradients and quadrupole couplings", "method": {"name": "r²SCAN", "program": "dft", "known_error": "These runs use's own PAW data, which differ from the ground state's."}, "notes": ["The gradients are for atoms at rest. Vzz is the tensor's principal value of largest size. A coupling is the size of eQVzz/h, for the isotope's tabulated quadrupole moment Q (Stone, IAEA, INDC(NDS)-0833, 2021). A site's number counts its element's sites in the structure's order.", "Spin–orbit coupling is left out, which can move the gradients at and beside Au and In. In our tests it moved some heavy elements' by next to nothing, and Bi's in Bi₂Se₃ by over half."], "caution": "Some of these results are doubtful; see the notes after them.", "structure": {"cell": {"a": 4.374, "b": 26.558, "c": 7.441}, "sites": [["Sc", "4a", 0, 0.023, 0], ["Sc", "4a", 0, 0.3245, 0.0667], ["Au", "4a", 0, 0.1081, 0.7652], ["Au", "4a", 0, 0.2746, 0.565], ["Au", "4a", 0, 0.4573, 0.7664], ["In", "4a", 0, 0.0978, 0.3831], ["In", "4a", 0, 0.2041, 0.2806], ["In", "4a", 0, 0.2075, 0.8507], ["In", "4a", 0, 0.381, 0.51], ["In", "4a", 0, 0.4471, 0.1488]], "relaxed_in": "r²SCAN", "starting_structure": "a guess, made by putting other elements into a known structure and scaling its cell"}, "values": {"sites": {"Sc1": {"Vzz_1e21_V_per_m2": -0.9, "asymmetry": 0.76, "isotope": "45Sc", "quadrupole_coupling_size_MHz": 4.81, "highest_NQR_line_MHz": 0.967}, "Sc2": {"Vzz_1e21_V_per_m2": 2.23, "asymmetry": 0.49, "isotope": "45Sc", "quadrupole_coupling_size_MHz": 11.9, "highest_NQR_line_MHz": 2.48}, "Au1": {"Vzz_1e21_V_per_m2": 7.78, "asymmetry": 0.64, "Vzz_axis": "at 37° to its shortest bond (to In)", "isotope": "197Au", "quadrupole_coupling_size_MHz": 103, "highest_NQR_line_MHz": 54.9}, "Au2": {"Vzz_1e21_V_per_m2": -6.75, "asymmetry": 0.57, "Vzz_axis": "along a", "isotope": "197Au", "quadrupole_coupling_size_MHz": 89.3, "highest_NQR_line_MHz": 47.0}, "Au3": {"Vzz_1e21_V_per_m2": 2.49, "asymmetry": 0.66, "Vzz_axis": "at 16° to its shortest bond (to In)", "isotope": "197Au", "quadrupole_coupling_size_MHz": 32.9, "highest_NQR_line_MHz": 17.6}, "In1": {"Vzz_1e21_V_per_m2": 10.6, "asymmetry": 0.67, "isotope": "115In", "quadrupole_coupling_size_MHz": 198, "highest_NQR_line_MHz": 31.7}, "In2": {"Vzz_1e21_V_per_m2": 7.7, "asymmetry": 0.01, "isotope": "115In", "quadrupole_coupling_size_MHz": 144, "highest_NQR_line_MHz": 24.0}, "In3": {"Vzz_1e21_V_per_m2": 6.28, "asymmetry": 0.6, "isotope": "115In", "quadrupole_coupling_size_MHz": 117, "highest_NQR_line_MHz": 19.0}, "In4": {"Vzz_1e21_V_per_m2": -7.2, "asymmetry": 0.98, "isotope": "115In", "quadrupole_coupling_size_MHz": 134, "highest_NQR_line_MHz": 20.5}, "In5": {"Vzz_1e21_V_per_m2": 6.48, "asymmetry": 0.55, "isotope": "115In", "quadrupole_coupling_size_MHz": 121, "highest_NQR_line_MHz": 19.7}}}, "ground_state": {"method": "r²SCAN", "program": "dft", "energy_above_hull_meV_per_atom": 71, "magnetic_order": "none"}, "notes_on_the_results": {"notes": ["By Löwdin's projections in the DFT code, Au1's d orbitals hold 9.58 electrons, and dxy + dx²−y² − (dxz + dyz)/2 − dz² is 0.00, with z along the axis of Vzz; Au2's d orbitals hold 9.59 electrons, and dxy + dx²−y² − (dxz + dyz)/2 − dz² is +0.02, with z along the axis of Vzz; Au3's d orbitals hold 9.59 electrons, and dxy + dx²−y² − (dxz + dyz)/2 − dz² is −0.01, with z along the axis of Vzz. These counts move charge from anions to cations, so they compare only between sites with like neighbours, and to about 0.03 electron. A positive imbalance makes Vzz more positive, but uneven p orbitals, which aren't counted, often outweigh it.", "The gradient at Au1, Au2 and Au3 is less sure than the known error says. Those of linear gold(I) were 11 to 38% too small, and those of square-planar gold(III) up to 1.9 mm/s off, most of all where the measured one is near zero.", "At Sc1, Sc2, In1, In2, In3, In4 and In5, a coarser mesh of k-points may change the gradient by up to a quarter, or by 0.04 × 10²¹ V/m² where it is small.", "Where the asymmetry is near 1, Vzz's sign and axis say little."]}, "run_times": {"this_property": ["r²SCAN single point with electric field gradients (20 atoms, 450 k-points): 78 s on 16 vCPUs (Intel Xeon).", "r²SCAN single point with electric field gradients on a coarser k-mesh as a check (20 atoms, 288 k-points): 3.7 min on 4 vCPUs (Intel Xeon).", "r²SCAN single point (20 atoms, 288 k-points): 92 s on 16 vCPUs (Intel Xeon).", "Together these used 60 vCPU-minutes."]}}